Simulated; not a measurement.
{"formula": "C24H26N2O2Si2", "space_group": "P-1", "property": "electric field gradients and quadrupole couplings", "method": {"name": "r²SCAN+rVV10", "program": "dft", "known_error": "In our tests on 74 crystals, 83 quadrupole couplings of various elements lay typically 10% from the measured ones, and within 25% four times in five, though small ones can be far off."}, "notes": ["The gradients are for atoms at rest. Vzz is the tensor's principal value of largest size. A coupling is the size of eQVzz/h, for the isotope's tabulated quadrupole moment Q (Stone, IAEA, INDC(NDS)-0833, 2021). A site's number counts its element's sites in the structure's order.", "Our tests had no ²H, and no ¹⁴N in a molecule. Where water or a CH₃, NH₃ or NH₄ group turns, a measured coupling is an average, and can be far smaller.", "The remaining notes are on the crystal's structure and ground state.", "In a crystal of molecules, the gap in r²SCAN+rVV10 was typically 35 to 45% narrower than by G₀W₀ in our tests."], "caution": "Some of these results are doubtful; see the notes after them.", "values": {"sites": {"N": {"Vzz_1e21_V_per_m2": -8.04, "asymmetry": 0.05, "Vzz_axis": "at 51° to its shortest bond (to C)", "isotope": "14N", "quadrupole_coupling_size_MHz": 3.97, "highest_NQR_line_MHz": 3.02}, "H1": {"Vzz_1e21_V_per_m2": 2.81, "asymmetry": 0.04, "isotope": "2H", "quadrupole_coupling_size_MHz": 0.194, "highest_NQR_line_MHz": 0.148}, "H2": {"Vzz_1e21_V_per_m2": 2.84, "asymmetry": 0.03, "isotope": "2H", "quadrupole_coupling_size_MHz": 0.196, "highest_NQR_line_MHz": 0.149}, "H3": {"Vzz_1e21_V_per_m2": 2.8, "asymmetry": 0.02, "isotope": "2H", "quadrupole_coupling_size_MHz": 0.193, "highest_NQR_line_MHz": 0.146}, "H4": {"Vzz_1e21_V_per_m2": 2.85, "asymmetry": 0.02, "isotope": "2H", "quadrupole_coupling_size_MHz": 0.197, "highest_NQR_line_MHz": 0.149}, "H5": {"Vzz_1e21_V_per_m2": 2.92, "asymmetry": 0.06, "isotope": "2H", "quadrupole_coupling_size_MHz": 0.202, "highest_NQR_line_MHz": 0.154}, "H6": {"Vzz_1e21_V_per_m2": 2.85, "asymmetry": 0.02, "isotope": "2H", "quadrupole_coupling_size_MHz": 0.197, "highest_NQR_line_MHz": 0.149}, "H7": {"Vzz_1e21_V_per_m2": 2.85, "asymmetry": 0.02, "isotope": "2H", "quadrupole_coupling_size_MHz": 0.197, "highest_NQR_line_MHz": 0.149}, "H8": {"Vzz_1e21_V_per_m2": 2.86, "asymmetry": 0.02, "isotope": "2H", "quadrupole_coupling_size_MHz": 0.198, "highest_NQR_line_MHz": 0.149}, "H9": {"Vzz_1e21_V_per_m2": 2.86, "asymmetry": 0.02, "isotope": "2H", "quadrupole_coupling_size_MHz": 0.198, "highest_NQR_line_MHz": 0.15}, "H10": {"Vzz_1e21_V_per_m2": 2.87, "asymmetry": 0.05, "isotope": "2H", "quadrupole_coupling_size_MHz": 0.199, "highest_NQR_line_MHz": 0.151}, "H11": {"Vzz_1e21_V_per_m2": 2.88, "asymmetry": 0.06, "isotope": "2H", "quadrupole_coupling_size_MHz": 0.199, "highest_NQR_line_MHz": 0.152}, "H12": {"Vzz_1e21_V_per_m2": 2.86, "asymmetry": 0.03, "isotope": "2H", "quadrupole_coupling_size_MHz": 0.198, "highest_NQR_line_MHz": 0.15}, "H13": {"Vzz_1e21_V_per_m2": 2.85, "asymmetry": 0.02, "isotope": "2H", "quadrupole_coupling_size_MHz": 0.197, "highest_NQR_line_MHz": 0.149}, "Si": {"Vzz_1e21_V_per_m2": 4.43, "asymmetry": 0.06}, "C1": {"Vzz_1e21_V_per_m2": 3.16, "asymmetry": 0.04}, "C2": {"Vzz_1e21_V_per_m2": -4.06, "asymmetry": 0.04}, "C3": {"Vzz_1e21_V_per_m2": 3.03, "asymmetry": 0.15}, "C4": {"Vzz_1e21_V_per_m2": -0.88, "asymmetry": 0.17}, "C5": {"Vzz_1e21_V_per_m2": -0.86, "asymmetry": 0.02}, "C6": {"Vzz_1e21_V_per_m2": 3.05, "asymmetry": 0.14}, "C7": {"Vzz_1e21_V_per_m2": -2.11, "asymmetry": 0.15}, "C8": {"Vzz_1e21_V_per_m2": -0.84, "asymmetry": 0.15}, "C9": {"Vzz_1e21_V_per_m2": -2.54, "asymmetry": 0.84}, "C10": {"Vzz_1e21_V_per_m2": 1.82, "asymmetry": 0.24}, "C11": {"Vzz_1e21_V_per_m2": -1.9, "asymmetry": 0.44}, "C12": {"Vzz_1e21_V_per_m2": -3.35, "asymmetry": 0.73}, "O": {"Vzz_1e21_V_per_m2": 14.1, "asymmetry": 0.33, "isotope": "17O", "quadrupole_coupling_size_MHz": 8.72, "highest_NQR_line_MHz": 2.56}}}, "structure": {"cell": {"a": 6.102, "b": 9.173, "c": 11.149, "alpha": 73.53, "beta": 72.64, "gamma": 84.26}, "sites": [["N", "2i", 0.1993, -0.0073, 0.3633], ["H", "2i", 0.0733, 0.2241, 0.5248], ["H", "2i", 0.09, 0.5517, 0.8633], ["H", "2i", 0.1688, 0.5043, 0.7128], ["H", "2i", 0.1839, 0.0236, 0.8418], ["H", "2i", 0.2065, 0.7884, 0.6114], ["H", "2i", 0.2404, 0.1755, 0.6989], ["H", "2i", 0.2692, 0.6969, 0.1734], ["H", "2i", 0.291, 0.8548, 0.0358], ["H", "2i", 0.3276, 0.6684, 0.0162], ["H", "2i", 0.3199, 0.6814, 0.3959], ["H", "2i", 0.3966, 0.4056, 0.4194], ["H", "2i", 0.3694, 0.4793, 0.8043], ["H", "2i", 0.4315, 0.1349, 0.7974], ["Si", "2i", 0.0846, 0.2727, 0.8925], ["C", "2i", 0.0427, 0.3452, 0.5128], ["C", "2i", 0.1464, 0.2112, 0.0522], ["C", "2i", 0.18, 0.6017, 0.4415], ["C", "2i", 0.1884, 0.4707, 0.8115], ["C", "2i", 0.2304, 0.7382, 0.0797], ["C", "2i", 0.2228, 0.4469, 0.4543], ["C", "2i", 0.2042, 0.1643, 0.1521], ["C", "2i", 0.251, 0.1385, 0.7992], ["C", "2i", 0.2787, 0.108, 0.264], ["C", "2i", 0.3311, 0.8776, 0.5635], ["C", "2i", 0.3364, 0.9817, 0.444], ["C", "2i", 0.4996, 0.9019, 0.6144], ["O", "2i", 0.4618, 0.1792, 0.2704]], "relaxed_in": "r²SCAN+rVV10", "starting_structure": "a measured one from the Crystallography Open Database"}, "ground_state": {"method": "r²SCAN+rVV10", "program": "dft", "energy_above_hull_meV_per_atom": 318, "magnetic_order": "none"}, "notes_on_the_results": {"notes": ["By Löwdin's projections, N's p orbital along the axis of Vzz holds 1.57 electrons, and the two across it 1.16 each on average. These counts move charge from anions to cations, so they compare only between sites with like neighbours, and to about 0.03 electron. In our tests such counts followed large changes of a gradient, but not always those of about 10%.", "Where the asymmetry is near 1, Vzz's sign and axis say little.", "The remaining notes are on the crystal's structure and ground state.", "Its volume ends 6% smaller than in the measured structure from which it began. The calculation leaves out thermal and zero-point expansion."]}, "run_times": {"this_property": ["r²SCAN+rVV10 single point with electric field gradients (56 atoms, 72 k-points): 21 s on 16 vCPUs (AMD EPYC).", "r²SCAN+rVV10 single point (56 atoms, 72 k-points): 32 s on 16 vCPUs (AMD EPYC).", "Together these used 14 vCPU-minutes."]}}